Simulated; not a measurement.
{"formula": "K2NaTlO3", "space_group": "P2_1/c", "property": "relaxed structure and formation energy", "method": {"name": "r²SCAN", "program": "dft", "known_error": "On oxides and halides in our tests, it missed measured formation enthalpies by 0.07 eV per atom and volumes by 1% on average. Its competing phases and elements may have used one too. Put on one zero, their energies agreed within 0.13 meV per atom in nine of ten, but about one magnetic run in fifty ended in another state."}, "notes": ["A learned potential took the relaxation's first steps, and DFT finished it. No distortion of lower symmetry was looked for, except any that an order of spins or orbitals brings, so the crystal may be unstable against one.", "The values with spin–orbit coupling rest on a further run, with no atom moved. All the others leave it out.", "The hull is built from a list of measured and predicted phases of these elements, in the same method. Most of those were relaxed by a learned potential and then loosely by DFT, which in a few left the potential's cell as it was.", "Without spin–orbit coupling, which lowers free atoms of Tl, Pb, Bi and Po, the cohesive energy is too high.", "A label such as K1 counts that element's sites, in the structure's order.", "The formation energy is relative to bcc K, bcc Na, hcp Tl and O₂ molecules.", "Our list of phases has no other structure of this formula, so none was compared.", "The gap in r²SCAN is typically 20 to 30% too narrow, by our tests."], "values": {"formation_energy_eV_per_atom": -1.266, "energy_above_hull_meV_per_atom": 1, "cohesive_energy_eV_per_atom": 3.18, "band_gap_eV": 1.72, "gap_is_direct": true, "least_direct_gap_eV": 1.72, "density_g_per_cm3": 4.49, "volume_Å3_per_atom": 18.7, "magnetic_order": "none", "formation_energy_with_spin_orbit_eV_per_atom": -1.261, "band_gap_with_spin_orbit_eV": 1.72, "least_direct_gap_with_spin_orbit_eV": 1.72, "dimensions_of_bonding": 3, "is_polar": false, "nearest_neighbours_Å": {"Tl–O": 2.1, "Na–O": 2.22, "K–O": 2.66}, "neighbours": {"K1": "5 O at 2.66 to 2.94 Å", "K2": "5 O at 2.72 to 3.02 Å", "Na": "4 O at 2.22 to 2.31 Å [NaO₄, with angles of 95 to 119°]", "Tl": "4 O at 2.10 to 2.28 Å [TlO₄, with angles of 87 to 126°]", "O1": "2 Tl at 2.23 and 2.28 Å, 1 Na at 2.27 Å and 3 K (1 at 2.72, 1 at 2.94 and 1 at 3.02 Å)", "O2": "1 Tl at 2.10 Å, 1 Na at 2.22 Å and 4 K (1 at 2.73, 1 at 2.79 and 2 at 2.91 Å)", "O3": "1 Tl at 2.11 Å, 2 Na at 2.30 and 2.31 Å and 3 K (1 at 2.66, 1 at 2.80 and 1 at 2.85 Å)"}, "shortest_distances_of_other_pairs_Å": {"Na–Na": 3.11, "Tl–Tl": 3.27, "K–Na": 3.28, "K–Tl": 3.37, "K–K": 3.41, "Na–Tl": 3.57}, "lowest_mixture_of_other_formulas": [{"formula": "K2Na3TlO4", "space_group": "Pnnm", "share_of_atoms": 0.476, "formation_energy_eV_per_atom": -1.32, "structure_is_from": "the Materials Project"}, {"formula": "K3TlO3", "space_group": "P2_1/c", "share_of_atoms": 0.333, "formation_energy_eV_per_atom": -1.241, "structure_is_by_analogy": true}, {"formula": "KTlO2", "space_group": "R-3m", "share_of_atoms": 0.191, "formation_energy_eV_per_atom": -1.182, "structure_is_from": "the Materials Project"}], "energy_above_that_mixture_meV_per_atom": 1}, "structure": {"cell": {"a": 6.304, "b": 6.947, "c": 12.024, "beta": 96.18}, "sites": [["K", "4e", 0.0709, 0.1423, 0.1395], ["K", "4e", 0.4252, 0.6647, 0.8589], ["Na", "4e", 0.3602, 0.1236, 0.9126], ["Tl", "4e", 0.1443, 0.6296, 0.0928], ["O", "4e", 0.2022, 0.1016, 0.4648], ["O", "4e", 0.2415, 0.0063, 0.7454], ["O", "4e", 0.2778, 0.6191, 0.5312]], "relaxed_in": "r²SCAN", "before_relaxation": {"source": "a calculated one from the Materials Project", "space_group": "P2_1/c", "cell": {"a": 6.521, "b": 7.026, "c": 12.117, "beta": 95.24}, "sites": [["K", "4e", 0.0695, 0.1403, 0.1419], ["K", "4e", 0.4215, 0.6663, 0.8526], ["Na", "4e", 0.3591, 0.1251, 0.9134], ["Tl", "4e", 0.1475, 0.626, 0.0906], ["O", "4e", 0.194, 0.0997, 0.4579], ["O", "4e", 0.2451, 0.0066, 0.7447], ["O", "4e", 0.284, 0.6183, 0.5354]]}}, "notes_on_the_results": {"notes": ["Through its 4 O, Na shares an edge with 1 Na, and corners with 5 Tl. Through its 4 O, Tl shares an edge with 1 Tl, and corners with 5 Na. That count leaves out K.", "The relaxed crystal is itself among the listed phases, one from the Materials Project, and the Materials Project or the COD lists a sample in its space group.", "No moments survive from a start with parallel spins.", "The band gap is direct, at Γ."]}, "run_times": {"relaxation_and_ground_state": ["The learned potential PET-MAD, first guess at the structure, which DFT may not use (28 atoms): 12 s on 4 vCPUs (AMD EPYC).", "r²SCAN single point, 2 runs (28 atoms): 22 s (18 k-points) and 1.7 min (24 k-points, spin-polarised) on 4 vCPUs.", "r²SCAN single point (28 atoms, 80 k-points): 16 s on 16 vCPUs (Intel Xeon).", "r²SCAN relaxation (28 atoms, 24 k-points, 5 steps): 31 s on 4 vCPUs (Intel Xeon Platinum 8488C).", "r²SCAN single point with band energies (28 atoms, 24 k-points, bands at 74 k-points): 3 s on one H100 GPU.", "r²SCAN single point with band energies (28 atoms, 24 k-points, bands at 5 k-points): 18 s on 4 vCPUs (Intel Xeon 6975P-C).", "r²SCAN+SOC single point with band energies (28 atoms, 18 k-points, bands at 12 k-points): 4 s on one H100 GPU.", "Together these used 16 vCPU-minutes and 7 s of an H100."]}}